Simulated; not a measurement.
{"property": "hyperfine couplings of a paramagnetic defect, as ESR and ENDOR would see them", "host": "cubic BN", "formula": "BN", "defect": "a vacancy of B next to a vacancy of N", "symbol": "v_B–v_N", "charge": -1, "spin_S": "1/2", "method": "Every coupling is calculated by DFT, and not measured, in the plane-wave PAW program VASP 6.6.1 (a patched build), with the tensors as in Szász, Hornos, Marsman and Gali (Phys. Rev. B 88, 075202). Each is under its method's name: the screened hybrid HSE06; DD-PBE0, an unscreened hybrid with a share of 1/ε∞ = 0.224 of exact exchange (with ε∞ from r²SCAN in our DFT code); the meta-GGA r²SCAN; or the GGA PBEsol. With less exact exchange a trapped carrier tends to spread further. The cell has 216 sites, on r²SCAN's lattice from our DFT code, with the Γ point alone, a cutoff of 400 eV and the PAW files B and N. The starting structure and the spin came from an earlier search over sites, shapes and spins, in r²SCAN and HSE06 in our DFT code. HSE06 relaxed it at that spin, aiming at forces under 0.05 eV/Å. Each method was then made self-consistent at that one structure and spin, from HSE06's orbitals. The contact term includes VASP's perturbative term for the core's polarisation at B and N, which VASP finds with a GGA's potential in every method. The calculation is scalar-relativistic, with no spin–orbit coupling, and so has no g shift and no orbital term. It has no vibrations either. Nuclear spins, moments and abundances are from EasySpin's table, after Stone (IAEA INDC(NDS)-0658 and 0650).", "lab_check": "For nuclei other than transition-metal guests' own, the method passed its check against 73 measured couplings of 45 centres: HSE06's median error in a coupling's size was 7%, with 65 within 30%. DD-PBE0's was 7%, r²SCAN's 10% and PBEsol's 19%. HSE06's median error in 16 measured quadrupole couplings' sizes was 8%, and 58 of 71 centres had the point group of their source's model. Signs weren't checked, and many of the measured values were read from abstracts or from others' tables. Another 8 measured centres have no finished calculation.", "known_error": "In tests in HSE06 on a few centres, the largest coupling of the atom with the most spin changed by up to 7% in a cell twice as large (5 centres, in SiC, AlN, Si₃N₄ and HfO₂), by up to 3% with a higher cutoff and finer grids (9 centres), and by under 1% when relaxed further (10). In the first two of those tests, weaker couplings changed by up to 11% and 6%. All of those were at the Γ point. For five more centres in smaller cells of InGaZnO₄, In₂O₃ and ZnO, three of them at a mean-value point, the higher cutoff and finer grids changed none by over 4%. In narrower gaps the spin reaches further, and the errors are larger: for Se⁺ in Si, in PBEsol, 512 sites on a mesh changed the nearest Si's coupling by about 20%, and a weaker one by over a factor of two. Each PAW file was tested on a few small radicals or free ions, against all-electron X2C in PySCF in the same functional, with the coupling's operator by our own code. Each isotope below has VASP's error in a for the worst test with s-like spin, and for the worst with pure p or d spin, whose a comes from polarisation alone, where there was such a test. Those errors are percentages of the all-electron HSE06 value, and a positive one lies on the side away from zero. With p or d spin, much of r²SCAN's and PBEsol's difference from HSE06 in a is this error in the core's treatment, so b and the atoms' spins compare the functionals more fairly. The field gradients weren't tested in that way. Quadrupole couplings of B, Zn, Ga, Ge and In may be somewhat off. Searching 61 defects again, with three times the random moves, found a lower state at 7 of their 183 stable charges (4%).", "definitions": "Couplings are for H = S·A·I, with the state's whole spin S, and include the sign of the isotope's magnetic moment. The isotropic part a is the contact term. The axial part b is half of the dipolar principal value of largest size, so an axial tensor has a + 2b along its axis and a − b across it. At g = 2, 28.0 MHz splits a line by 1 mT. Vzz is the electric field gradient's principal value of largest size, and η is |Vxx − Vyy|/|Vzz|. In the methods other than HSE06, b and Vzz are from the principal values whose axes lie nearest to HSE06's. An atom's spin is the net spin, in electrons, of all the space that is nearer to it than to any other atom, so a vacancy's is shared among its neighbours. The parts by angular momentum are those within its PAW sphere, which misses much of a diffuse orbital and can take in some of a neighbour's. Places are in Å from the defect's middle. They and the axes are in the Cartesian frame of the primitive cell below. A small v is a vacancy.", "structure_in_HSE06": {"in_words": "A 4-fold site of B is empty. A 4-fold site of N is empty. The two empty sites are 1.56 Å apart.", "atoms_as_element_x_y_z_spin": ["B -0.42 -1.36 -1.36 0.00", "B 1.36 -1.37 0.42 0.00", "B 1.36 0.42 -1.37 0.00", "N -1.39 1.43 -0.50 0.09", "N -1.40 -0.51 1.43 0.09", "N 0.52 1.44 1.44 0.63"]}, "spin_on_all_atoms_by_element": {"HSE06": {"B": -0.01, "N": 1.01}, "DD-PBE0": {"B": -0.01, "N": 1.01}, "r²SCAN": {"B": -0.02, "N": 1.02}, "PBEsol": {"B": 0.03, "N": 0.97}}, "isotopes": {"¹⁴N": {"I": "1", "γ/2π_MHz/T": 3.078, "Q_barn": 0.02044, "natural_abundance_percent": 99.632, "tests_on_radicals": {"with s-like spin": {"all_electron_a_in_HSE06_MHz": 127, "VASP's_error_percent": {"HSE06": 2, "r²SCAN": 13, "PBEsol": 5}}, "with pure p spin": {"all_electron_a_in_HSE06_MHz": 26.2, "VASP's_error_percent": {"HSE06": 6, "r²SCAN": 67, "PBEsol": 22}}, "VASP's_error_in_b_in_HSE06_percent": 3}}, "¹¹B": {"I": "3/2", "γ/2π_MHz/T": 13.663, "Q_barn": 0.04059, "natural_abundance_percent": 80.1, "tests_on_radicals": {"with s-like spin": {"all_electron_a_in_HSE06_MHz": 375, "VASP's_error_percent": {"HSE06": 1, "r²SCAN": 2, "PBEsol": 4}}, "with pure p spin": {"all_electron_a_in_HSE06_MHz": -22.0, "VASP's_error_percent": {"HSE06": 99, "r²SCAN": -81, "PBEsol": 5}}, "VASP's_error_in_b_in_HSE06_percent": 2}}}, "about_the_shells": "No symmetry was imposed on the runs. The approximate point group has those of the crystal's operations that keep the nearby atoms within 0.07 Å (0.2 Å in a flexible network, if its bonds match), and the main spins and their couplings within 15%, in HSE06 or on a mesh if one was run. Spins and tensors are averaged over it, since the supercell and its k-point often have less symmetry than the defect. Where they split like nuclei by more than that, the group found is too low. A shell is the nuclei of one element that lie about as far from the defect's middle and whose principal values match within about 5% of the largest, by symmetry or by chance. Its values are their mean, and its place, neighbours and axis are those of one of them. Only the defect's own atoms, those with the most spin and the most strongly coupled are given, and none that lies nearly as close to the defect's image in the next cell. The values are for one frozen structure, whose spin can be gathered on fewer atoms than ESR finds. A real centre that hops or tunnels between like distortions shows their average, and one on another of the host's sites may differ.", "approximate_point_group": "Cs", "shells": [{"nucleus": "¹⁴N", "count": 1, "role": "the one with the most spin in HSE06", "place_Å": "0.52 1.44 1.44", "neighbours": "3 B at 1.51 to 1.52 Å", "spin_on_each_atom": {"HSE06": 0.631, "DD-PBE0": 0.618, "r²SCAN": 0.572, "PBEsol": 0.452}, "spin_in_its_sphere_in_HSE06": {"s": 0.028, "p": 0.449}, "isotropic_a_MHz": {"HSE06": 56.9, "DD-PBE0": 55.1, "r²SCAN": 66.4, "PBEsol": 36.9}, "core's_part_of_a_in_HSE06_MHz": -33.2, "axial_b_MHz": {"HSE06": 33.7, "DD-PBE0": 33.1, "r²SCAN": 31.0, "PBEsol": 23.8}, "principal_values_in_HSE06_MHz": [124, 23.3, 23.2], "axis_of_b_in_HSE06": "0.60 0.56 0.56", "quadrupole_coupling_eQVzz/h_MHz": {"HSE06": 2.42, "DD-PBE0": 2.31, "r²SCAN": 1.85, "PBEsol": 0.84}, "η_in_HSE06": 0.02}, {"nucleus": "¹⁴N", "count": 2, "place_Å": "-1.40 -0.51 1.43", "from_the_nearest_atom_with_the_most_spin_Å": 2.74, "neighbours": "3 B at 1.47 to 1.49 Å", "spin_on_each_atom": {"HSE06": 0.094, "DD-PBE0": 0.097, "r²SCAN": 0.113, "PBEsol": 0.143}, "spin_in_its_sphere_in_HSE06": {"s": 0.005, "p": 0.069}, "isotropic_a_MHz": {"HSE06": 12.7, "DD-PBE0": 12.6, "r²SCAN": 14.6, "PBEsol": 13.1}, "core's_part_of_a_in_HSE06_MHz": -4.96, "axial_b_MHz": {"HSE06": 5.28, "DD-PBE0": 5.46, "r²SCAN": 6.21, "PBEsol": 7.32}, "principal_values_in_HSE06_MHz": [23.3, 7.47, 7.4], "axis_of_b_in_HSE06": "0.69 0.61 -0.39", "quadrupole_coupling_eQVzz/h_MHz": {"HSE06": -2.36, "DD-PBE0": -2.33, "r²SCAN": -2.2, "PBEsol": -1.74}, "η_in_HSE06": 0.04}, {"nucleus": "¹¹B", "count": 1, "place_Å": "-0.47 2.26 2.25", "from_the_nearest_atom_with_the_most_spin_Å": 1.51, "neighbours": "4 N at 1.51 to 1.59 Å", "spin_on_each_atom": {"HSE06": -0.008, "DD-PBE0": -0.007, "r²SCAN": -0.009, "PBEsol": -0.002}, "spin_in_its_sphere_in_HSE06": {"s": -0.004, "p": -0.013}, "isotropic_a_MHz": {"HSE06": -18.5, "DD-PBE0": -17.8, "r²SCAN": -19.8, "PBEsol": -11.0}, "core's_part_of_a_in_HSE06_MHz": 2.12, "axial_b_MHz": {"HSE06": 2.64, "DD-PBE0": 2.59, "r²SCAN": 2.31, "PBEsol": 1.86}, "principal_values_in_HSE06_MHz": [-21.5, -20.7, -13.2], "axis_of_b_in_HSE06": "0.65 -0.53 -0.53", "quadrupole_coupling_eQVzz/h_MHz": {"HSE06": 0.48, "DD-PBE0": 0.48, "r²SCAN": 0.52, "PBEsol": 0.51}, "η_in_HSE06": 0.64}, {"nucleus": "¹¹B", "count": 2, "place_Å": "1.33 2.25 0.44", "from_the_nearest_atom_with_the_most_spin_Å": 1.52, "neighbours": "4 N at 1.52 to 1.59 Å", "spin_on_each_atom": {"HSE06": -0.004, "DD-PBE0": -0.004, "r²SCAN": -0.006, "PBEsol": 0.001}, "spin_in_its_sphere_in_HSE06": {"s": -0.004, "p": -0.011}, "isotropic_a_MHz": {"HSE06": -17.6, "DD-PBE0": -17.0, "r²SCAN": -19.0, "PBEsol": -10.2}, "core's_part_of_a_in_HSE06_MHz": 1.79, "axial_b_MHz": {"HSE06": 2.97, "DD-PBE0": 2.92, "r²SCAN": 2.64, "PBEsol": 2.17}, "principal_values_in_HSE06_MHz": [-20.9, -20.3, -11.7], "axis_of_b_in_HSE06": "-0.51 -0.51 0.69", "quadrupole_coupling_eQVzz/h_MHz": {"HSE06": -0.47, "DD-PBE0": -0.48, "r²SCAN": -0.55, "PBEsol": -0.6}, "η_in_HSE06": 0.89}, {"nucleus": "¹⁴N", "count": 2, "place_Å": "2.26 1.35 3.16", "from_the_nearest_atom_with_the_most_spin_Å": 2.45, "neighbours": "4 B at 1.56 to 1.59 Å", "spin_on_each_atom": {"HSE06": 0.038, "DD-PBE0": 0.038, "r²SCAN": 0.038, "PBEsol": 0.033}, "spin_in_its_sphere_in_HSE06": {"s": 0.003, "p": 0.029}, "isotropic_a_MHz": {"HSE06": 7.5, "DD-PBE0": 7.35, "r²SCAN": 7.88, "PBEsol": 5.58}, "core's_part_of_a_in_HSE06_MHz": -2.2, "axial_b_MHz": {"HSE06": 2.44, "DD-PBE0": 2.42, "r²SCAN": 2.45, "PBEsol": 2.05}, "principal_values_in_HSE06_MHz": [12.4, 5.09, 5.03], "axis_of_b_in_HSE06": "0.68 0.31 0.67", "quadrupole_coupling_eQVzz/h_MHz": {"HSE06": 0.18, "DD-PBE0": 0.17, "r²SCAN": 0.14, "PBEsol": 0.08}, "η_in_HSE06": 0.13}, {"nucleus": "¹⁴N", "count": 1, "place_Å": "0.45 3.17 3.17", "from_the_nearest_atom_with_the_most_spin_Å": 2.44, "neighbours": "4 B at 1.56 to 1.59 Å", "spin_on_each_atom": {"HSE06": 0.036, "DD-PBE0": 0.036, "r²SCAN": 0.036, "PBEsol": 0.032}, "spin_in_its_sphere_in_HSE06": {"s": 0.003, "p": 0.028}, "isotropic_a_MHz": {"HSE06": 7.22, "DD-PBE0": 7.06, "r²SCAN": 7.52, "PBEsol": 5.36}, "core's_part_of_a_in_HSE06_MHz": -2.1, "axial_b_MHz": {"HSE06": 2.33, "DD-PBE0": 2.31, "r²SCAN": 2.33, "PBEsol": 1.96}, "principal_values_in_HSE06_MHz": [11.9, 4.93, 4.85], "axis_of_b_in_HSE06": "0.35 0.66 0.66", "quadrupole_coupling_eQVzz/h_MHz": {"HSE06": 0.09, "DD-PBE0": 0.08, "r²SCAN": 0.07, "PBEsol": 0.05}}, {"nucleus": "¹¹B", "count": 2, "place_Å": "-0.48 2.24 -1.33", "from_the_nearest_atom_with_the_most_spin_Å": 3.05, "neighbours": "4 N at 1.47 to 1.59 Å", "spin_on_each_atom": {"HSE06": -0.002, "DD-PBE0": -0.002, "r²SCAN": -0.003, "PBEsol": -0.001}, "spin_in_its_sphere_in_HSE06": {"s": -0.001, "p": -0.003}, "isotropic_a_MHz": {"HSE06": -3.69, "DD-PBE0": -3.71, "r²SCAN": -4.9, "PBEsol": -3.87}, "core's_part_of_a_in_HSE06_MHz": 0.38, "axial_b_MHz": {"HSE06": 0.76, "DD-PBE0": 0.76, "r²SCAN": 0.77, "PBEsol": 0.82}, "principal_values_in_HSE06_MHz": [-4.78, -4.11, -2.17], "axis_of_b_in_HSE06": "-0.05 -0.49 0.87", "quadrupole_coupling_eQVzz/h_MHz": {"HSE06": -1.3, "DD-PBE0": -1.29, "r²SCAN": -1.3, "PBEsol": -1.17}, "η_in_HSE06": 0.08}, {"nucleus": "¹¹B", "count": 2, "place_Å": "-2.23 0.42 2.23", "from_the_nearest_atom_with_the_most_spin_Å": 3.04, "neighbours": "4 N at 1.48 to 1.60 Å", "spin_on_each_atom": {"HSE06": -0.002, "DD-PBE0": -0.002, "r²SCAN": -0.002, "PBEsol": 0.0}, "spin_in_its_sphere_in_HSE06": {"s": -0.001, "p": -0.003}, "isotropic_a_MHz": {"HSE06": -3.53, "DD-PBE0": -3.54, "r²SCAN": -4.73, "PBEsol": -3.77}, "core's_part_of_a_in_HSE06_MHz": 0.37, "axial_b_MHz": {"HSE06": 0.66, "DD-PBE0": 0.66, "r²SCAN": 0.67, "PBEsol": 0.72}, "principal_values_in_HSE06_MHz": [-4.55, -3.83, -2.2], "axis_of_b_in_HSE06": "0.85 -0.04 -0.52", "quadrupole_coupling_eQVzz/h_MHz": {"HSE06": -1.18, "DD-PBE0": -1.17, "r²SCAN": -1.18, "PBEsol": -1.06}, "η_in_HSE06": 0.13}], "agreement_between_methods": {"about": "Each is against HSE06. The overlap is 1 − Σ|s − s′|/Σ(|s| + |s′|) over all atoms, and is 1 where their spins are the same. The counts and the mean are over the shells above that have a principal value of 5 MHz or more in HSE06, and the mean is of the changes' sizes, in the principal value whose axis lies nearest to that of HSE06's largest. DD-PBE0 has nearly HSE06's share of exact exchange in this host, so their agreement is little test.", "DD-PBE0": {"overlap_of_the_atoms'_spins": 0.99, "shells_with_the_same_sign_of_a": "6 of 6", "same_strongest_shell": true, "mean_change_in_the_largest_principal_value_percent": 2}, "r²SCAN": {"overlap_of_the_atoms'_spins": 0.94, "shells_with_the_same_sign_of_a": "6 of 6", "same_strongest_shell": true, "mean_change_in_the_largest_principal_value_percent": 6}, "PBEsol": {"overlap_of_the_atoms'_spins": 0.81, "shells_with_the_same_sign_of_a": "6 of 6", "same_strongest_shell": true, "mean_change_in_the_largest_principal_value_percent": 28}}, "host_crystal": {"space_group": "F-43m", "primitive_cell_Å": ["1.8049 -1.8049 0.0000", "-1.8049 0.0000 -1.8049", "1.8049 1.8049 0.0000"], "supercell_matrix": [[-3, 0, 3], [-3, 0, -3], [-3, -6, -3]], "nearest_image_Å": 10.8}, "run_times": ["a rough start in PBEsol or PBEsol+U, an HSE06 relaxation, and the couplings in HSE06 and then in the three other methods, in VASP (214 atoms): 1,891 s on 16 vCPUs (AMD EPYC)."]}